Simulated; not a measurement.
{"formula": "TiN", "space_group": "P6_3/mmc", "property": "orbital make-up of the electronic states", "method": {"name": "r²SCAN, with Löwdin's projections of the states", "program": "our DFT code", "known_error": "In our tests on 61 crystals, our DFT code and VASP agreed within 0.05 eV on a centre and 1 point on a share nine times in ten, but another choice of orbitals often changes a share by 10 to 60% of itself, and typically moves a centre by 0.1 eV, or by 0.3 for an early metal's d and 0.7 for a metal's p."}, "notes": ["Our DFT code projects the states on free atoms' orbitals, made orthogonal by Löwdin's method, and our own script averages over energy, so counts and shares are approximate.", "A shell's centre is the mean energy of the middle 80% of its filled states, over all its element's atoms, and its marks are the means around their 10% and 90% points. Its count includes its share of the bonds, so a formally empty shell has one too.", "What a shell has below the lowest energy that is counted, as in the 2s bands of N, O and F, is left out, so its count can be short.", "Energies are from the Fermi level, and states are counted down to −12 eV. A shell may have gaps between its marks, so its centre is a mean and needn't be a level. Weight in a distant band can pull a mark far out, and the centre too.", "Densities of states are of both spins, and are converged to about 5%, except beside narrow peaks and in dips. Those at the Fermi level are averaged over about 0.1 eV, so beside a steep edge they take in its tail.", "The rest of the states lies in shells that aren't named, such as most elements' outer s, or in no orbital, as between the atoms. Most metals' empty p shells aren't projected on, so their neighbours' counts and shares take in part of that weight."], "structure": {"cell": {"a": 3.492, "c": 4.212}, "sites": [["Ti", "2c", "1/3", "2/3", 0.25], ["N", "2d", "1/3", "2/3", 0.75]], "relaxed_in": "r²SCAN", "starting_structure": "a calculated one from the Alexandria database"}, "values": {"filled_shells": {"Ti 3d": {"electrons_per_atom": 2.5, "centre_eV": -3.77, "lower_mark_eV": -6.5, "upper_mark_eV": -0.3}, "N 2p": {"electrons_per_atom": 4.2, "centre_eV": -5.42, "lower_mark_eV": -6.8, "upper_mark_eV": -4.2}}, "states_at_the_fermi_level_per_eV_per_atom": 0.48, "mean_states_per_eV_per_atom_in_ranges_from_the_fermi_level": {"−1.5 to 0 eV": 0.31, "−0.3 to 0 eV": 0.46, "0 to 0.3 eV": 0.52, "0 to 1.5 eV": 0.56}, "shares_at_the_fermi_level_percent": {"Ti 3d": 90, "N 2p": 7, "the rest": 3}, "states_at_the_fermi_level_per_eV_per_atom_of_its_element": {"Ti 3d": 0.86, "N 2p": 0.065}}, "ground_state": {"method": "r²SCAN", "program": "our DFT code", "energy_above_hull_meV_per_atom": 110, "magnetic_order": "none"}, "notes_on_the_results": {"notes": ["Within 1.5 eV of the Fermi level the density of states, per eV and atom and averaged over about 0.1 eV, is highest (0.73) at +1.20 eV. Within 1.5 eV of the Fermi level it is lowest (0.10) at the lower end of that range.", "The remaining notes are on the crystal's structure and ground state.", "The crystal lies 110 meV per atom above another structure of this formula, a measured one (COD 1100036) in space group Fm-3m."]}, "run_times": {"this_property": ["Our DFT code, r²SCAN single point with density of states (4 atoms, 1,296 k-points, 7,744-point k-mesh for the density of states): 10 s on 4 vCPUs (AMD EPYC)."]}}